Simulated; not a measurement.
{"material": "amorphous Al₈₄Si₁₆ oxide", "family": "amorphous high-κ oxides", "design": {"base": "Al", "second": "Si", "second_percent": 16, "third": null, "third_percent": 0, "fourth": null, "fourth_percent": 0, "nitrogen": 0}, "nominal_atomic_percent": {"Al": 32.56, "O": 61.24, "Si": 6.2}, "method": "One cell of this glass, which learned potentials quenched from the melt and DFT then relaxed. One cell's values scatter about the glass's. Springs kept the hot anions from pairing. So fast a quench leaves more disorder than a real glass has, and the composition may really crystallise or unmix. VASP then calculated the cells in r²SCAN+rVV10 at one k-point, without spin. A learned potential proposes how the ions follow a strain or a field, and directions in which it slides are pinned. That can leave one cell's modulus a fifth too high. The moduli are Voigt's averages, an upper bound. Neighbours are counted within 1.32 times the cation's usual distance to its three nearest anions, and their means are over the cations. The mean bond length averages each kind of bond's median. The formation energy is from the elements' crystals and molecules, with no correction. The electrons' responses are plain r²SCAN's. The spectrum is of independent electrons on a finer mesh, with the empty bands raised by HSE06's shift. Tauc's line is fitted where α is 30,000 to 200,000 per cm, and no gap is given where it ends well below the cells' lowest transitions. The index is at 633 nm, from ε∞ in a finite field, with that spectrum's dispersion.", "check_against_measurements": {"summary": "Against measurements on dense films and bulk glasses of oxides and oxynitrides, this method's mean error, and its root-mean-square error in a change, were: density 1% low and 5% (45 cases); Young's modulus 18% low and 21% (29 cases); index 1% high and 3% (34 cases); dielectric constant κ 3% low and 37% (76 cases); Tauc gap 13% low and 23% (31 cases, and 1 with no value). Over amorphous materials of all sorts, they were 1% high and 2% for 50 bond lengths, and 1% high and 13% for 53 coordination numbers. No formation energy or thermal conductivity was compared.", "properties": {"density": {"bar": "met", "least_change_taken_as_resolved": "12%"}, "Young's modulus": {"bar": "missed, with an error in a change of 21% (23% among films), against a bar of 11% and 64% for predicting no change", "least_change_taken_as_resolved": "26%"}, "refractive index": {"bar": "missed, with an error in a change of 4.1% among films, against a bar of 3.5% and 19% for predicting no change", "least_change_taken_as_resolved": "7%"}, "dielectric constant κ": {"bar": "missed, with an error in a change of 37% (45% among films), against a bar of 15% and 90% for predicting no change", "least_change_taken_as_resolved": "57%"}, "Tauc gap": {"bar": "missed, with an error in a change of 23%, against a bar of 9% and 39% for predicting no change", "least_change_taken_as_resolved": "26%"}, "mean bond length": {"bar": "missed, with an error in a change of 2.7% among films, against a bar of 2% and 22% for predicting no change", "least_change_taken_as_resolved": "4%"}, "mean coordination number": {"bar": "missed, with an error in a change of 13% (15% among films), against a bar of 10% and 69% for predicting no change", "least_change_taken_as_resolved": "17%"}}}, "atoms_in_the_cell": {"Al": 32, "O": 60, "Si": 6}, "density_g_per_cm3": 2.902, "youngs_modulus_gpa": 119.591, "mean_coordination": 4.368, "mean_bond_length_angstrom": 1.767, "formation_energy_ev_per_atom": -3.156, "static_dielectric_constant": 7.703, "refractive_index": 1.622, "tauc_gap_ev": 5.877, "bulk_modulus_gpa": 94.694, "shear_modulus_gpa": 46.371, "electronic_dielectric_constant": 2.593, "hse06_gap_between_levels_at_gamma_ev": 5.496, "failures": [], "structure_from_the_learned_potential": {"cubic_cell_side_angstrom": 10.454, "positions_angstrom": {"Al": [[2.392, 1.681, 1.35], [2.534, 7.324, 7.325], [10.157, 0.449, 1.341], [9.526, 7.801, 1.13], [1.301, 6.276, 1.652], [8.869, 0.421, 8.995], [3.622, 10.343, 9.742], [6.544, 1.345, 3.889], [5.056, 6.537, 8.257], [5.61, 1.124, 8.267], [10.18, 7.738, 9.055], [2.393, 7.684, 10.0], [3.992, 2.627, 5.715], [4.233, 5.216, 0.655], [7.372, 9.24, 2.139], [6.453, 3.975, 2.434], [1.052, 1.415, 9.018], [6.346, 3.605, 7.42], [8.053, 7.985, 7.764], [3.354, 4.115, 3.251], [6.841, 7.123, 10.259], [9.084, 2.589, 3.761], [9.99, 3.519, 1.373], [10.191, 6.022, 6.231], [7.444, 2.607, 10.352], [2.474, 9.269, 2.141], [2.113, 6.735, 4.08], [3.993, 8.589, 5.053], [1.686, 3.943, 10.366], [4.783, 5.792, 5.542], [3.54, 0.953, 3.651], [5.573, 1.038, 1.131]], "O": [[5.291, 2.271, 6.847], [7.761, 8.453, 6.071], [9.686, 2.267, 5.314], [6.197, 2.705, 1.195], [3.339, 3.762, 0.291], [3.95, 0.852, 1.796], [5.248, 0.498, 9.951], [6.374, 6.342, 5.093], [3.948, 0.13, 7.938], [0.617, 7.672, 0.294], [0.02, 4.26, 6.753], [3.431, 9.604, 3.619], [4.943, 1.859, 4.206], [5.54, 5.869, 10.096], [2.01, 5.276, 3.082], [6.543, 0.3, 2.445], [9.42, 6.834, 7.58], [8.588, 3.745, 0.415], [9.083, 9.152, 8.561], [6.894, 0.02, 7.572], [4.152, 4.263, 4.853], [9.73, 4.175, 3.154], [1.679, 7.78, 2.701], [9.123, 9.426, 1.648], [9.501, 1.802, 2.278], [7.942, 3.718, 6.741], [3.694, 7.492, 8.855], [7.614, 8.23, 3.538], [7.825, 0.912, 10.288], [6.472, 2.687, 8.898], [1.401, 0.541, 7.557], [5.413, 5.055, 7.27], [7.329, 2.906, 3.63], [5.441, 9.423, 5.496], [7.469, 5.417, 2.609], [3.817, 6.978, 4.312], [8.928, 6.252, 4.794], [9.862, 6.63, 2.384], [9.466, 1.838, 7.965], [1.224, 6.703, 5.607], [0.53, 4.976, 0.715], [0.955, 2.606, 0.849], [3.033, 9.095, 0.42], [2.824, 6.335, 0.652], [2.678, 8.98, 6.259], [2.653, 2.49, 3.06], [1.217, 3.257, 8.795], [6.587, 7.472, 8.487], [7.523, 0.497, 5.025], [6.548, 8.31, 0.979], [4.797, 4.687, 2.299], [4.204, 7.038, 6.636], [10.358, 0.503, 10.015], [1.372, 0.204, 1.977], [2.505, 1.181, 10.026], [2.008, 5.584, 7.866], [1.349, 8.028, 8.483], [2.578, 3.252, 6.583], [3.088, 0.996, 5.499], [8.665, 7.149, 10.189]], "Si": [[8.936, 5.592, 3.184], [1.603, 4.109, 7.436], [2.713, 0.079, 6.804], [9.311, 2.892, 6.731], [7.536, 7.33, 4.811], [6.831, 9.944, 6.039]]}}, "structure_relaxed_by_dft": {"cubic_cell_side_angstrom": 10.446, "positions_angstrom": {"Al": [[2.399, 1.67, 1.353], [2.527, 7.318, 7.316], [10.156, 0.442, 1.353], [9.514, 7.79, 1.135], [1.298, 6.267, 1.647], [8.864, 0.429, 9.003], [3.624, 10.313, 9.733], [6.537, 1.348, 3.888], [5.053, 6.55, 8.242], [5.592, 1.127, 8.263], [10.165, 7.732, 9.048], [2.387, 7.672, 9.99], [3.979, 2.626, 5.703], [4.24, 5.212, 0.644], [7.37, 9.242, 2.136], [6.445, 3.974, 2.431], [1.062, 1.409, 9.026], [6.322, 3.609, 7.422], [8.045, 8.004, 7.755], [3.352, 4.112, 3.248], [6.838, 7.122, 10.244], [9.086, 2.586, 3.762], [9.996, 3.513, 1.367], [10.17, 6.018, 6.229], [7.438, 2.611, 10.346], [2.477, 9.25, 2.148], [2.108, 6.721, 4.078], [3.993, 8.562, 5.065], [1.705, 3.944, 10.346], [4.779, 5.791, 5.534], [3.536, 0.939, 3.653], [5.578, 1.031, 1.124]], "O": [[5.263, 2.278, 6.854], [7.75, 8.46, 6.062], [9.683, 2.277, 5.32], [6.189, 2.703, 1.194], [3.363, 3.756, 0.257], [3.958, 0.844, 1.803], [5.243, 0.49, 9.941], [6.37, 6.346, 5.097], [3.933, 0.128, 7.93], [0.614, 7.666, 0.297], [0.003, 4.267, 6.771], [3.427, 9.584, 3.627], [4.938, 1.852, 4.216], [5.542, 5.87, 10.082], [2.004, 5.264, 3.077], [6.538, 0.304, 2.448], [9.403, 6.843, 7.568], [8.591, 3.741, 0.412], [9.083, 9.159, 8.559], [6.874, 0.021, 7.568], [4.156, 4.26, 4.848], [9.73, 4.169, 3.15], [1.684, 7.761, 2.698], [9.123, 9.419, 1.651], [9.512, 1.802, 2.279], [7.916, 3.723, 6.732], [3.695, 7.505, 8.845], [7.627, 8.219, 3.522], [7.814, 0.913, 10.298], [6.461, 2.687, 8.896], [1.385, 0.542, 7.557], [5.392, 5.063, 7.267], [7.33, 2.905, 3.62], [5.431, 9.426, 5.48], [7.464, 5.412, 2.602], [3.815, 6.959, 4.3], [8.921, 6.245, 4.792], [9.864, 6.618, 2.381], [9.442, 1.844, 7.972], [1.226, 6.674, 5.61], [0.539, 4.969, 0.703], [0.977, 2.608, 0.847], [3.028, 9.077, 0.429], [2.823, 6.318, 0.643], [2.661, 8.969, 6.253], [2.663, 2.485, 3.055], [1.236, 3.238, 8.783], [6.582, 7.48, 8.478], [7.523, 0.508, 5.023], [6.549, 8.313, 0.972], [4.79, 4.684, 2.291], [4.2, 7.058, 6.618], [10.353, 0.508, 10.023], [1.377, 0.195, 1.981], [2.516, 1.164, 10.024], [2.032, 5.57, 7.87], [1.343, 8.006, 8.476], [2.543, 3.252, 6.529], [3.074, 0.994, 5.493], [8.66, 7.138, 10.178]], "Si": [[8.932, 5.586, 3.182], [1.598, 4.103, 7.424], [2.696, 0.078, 6.796], [9.29, 2.898, 6.737], [7.533, 7.332, 4.805], [6.822, 9.944, 6.031]]}}, "run_times": ["melt and quench on the learned potential PET-MAD-S 1.6, 6 runs (98 atoms): 2,680 to 3,537 s each on 4 vCPUs (Intel Xeon).", "r²SCAN+rVV10 relaxation in VASP, 6 runs (98 atoms): 177 to 312 s each on 16 vCPUs (AMD EPYC, Intel Xeon).", "r²SCAN response to a field in VASP, 4 runs (98 atoms): 409 to 612 s each on 16 vCPUs (AMD EPYC, Intel Xeon).", "r²SCAN+rVV10 force constants in VASP, 4 runs (98 atoms): 365 to 500 s each on 16 vCPUs (AMD EPYC, Intel Xeon).", "r²SCAN+rVV10 elastic constants in VASP, 6 runs (98 atoms): 438 to 935 s each on 16 vCPUs (AMD EPYC, Intel Xeon).", "HSE06 levels in VASP, 4 runs (98 atoms): 93 to 107 s each on 16 vCPUs (AMD EPYC).", "r²SCAN optical spectrum in VASP, 4 runs (98 atoms): 252 to 615 s each on 16 vCPUs (AMD EPYC, Intel Xeon)."]}